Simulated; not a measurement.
{"formula": "Cs4BaV6O18", "space_group": "R3c", "property": "relaxed structure and formation energy", "method": {"name": "r²SCAN", "program": "dft", "known_error": "On oxides and halides in our tests, it missed measured formation enthalpies by 0.07 eV per atom and volumes by 1% on average. Its competing phases and elements may have used any of our builds. Put on one zero, their energies agreed within 0.13 meV per atom in nine of ten, but about one magnetic run in fifty ended in another state."}, "notes": ["A learned potential took the relaxation's first steps, and DFT finished it. No distortion of lower symmetry was looked for, except any that an order of spins or orbitals brings, so the crystal may be unstable against one.", "The hull is built from a list of measured and predicted phases of these elements, in the same method. Most of those were relaxed by a learned potential and then loosely by DFT, which in a few left the potential's cell as it was.", "In our tests the cohesive energies of 22 transition metals missed by 0.4 eV per atom on average, and a compound carries its elements' errors in proportion.", "A label such as Cs1 counts that element's sites, in the structure's order.", "The formation energy is relative to bcc Cs, bcc Ba, bcc V and O₂ molecules.", "Our list of phases has no other structure of this formula, so none was compared.", "In a chromate or an alkali metal's vanadate, the gap in r²SCAN can be too wide, as four were by 15 to 23% in our tests."], "structure": {"cell": {"a": 13.991, "c": 19.894}, "sites": [["Cs", "6a", 0, 0, 0], ["Cs", "18b", 0.0098, 0.4145, 0.0062], ["Ba", "6a", 0, 0, 0.2309], ["V", "18b", 0.0569, 0.2426, 0.1417], ["V", "18b", 0.1284, 0.4047, 0.5329], ["O", "18b", 0.0077, 0.3364, 0.8241], ["O", "18b", 0.031, 0.5155, 0.7395], ["O", "18b", 0.0283, 0.2078, 0.9229], ["O", "18b", 0.099, 0.5473, 0.3762], ["O", "18b", 0.1532, 0.0386, 0.1248], ["O", "18b", 0.1892, 0.0839, 0.8118]], "relaxed_in": "r²SCAN", "before_relaxation": {"source": "a calculated one from the Materials Project", "space_group": "R3c", "cell": {"a": 14.227, "c": 20.424}, "sites": [["Cs", "6a", 0, 0, 0], ["Cs", "18b", 0.0074, 0.4132, 0.0047], ["Ba", "6a", 0, 0, 0.2305], ["V", "18b", 0.0573, 0.2456, 0.1417], ["V", "18b", 0.1326, 0.409, 0.5318], ["O", "18b", 0.009, 0.3334, 0.8246], ["O", "18b", 0.0249, 0.5121, 0.7412], ["O", "18b", 0.0302, 0.1994, 0.9191], ["O", "18b", 0.0957, 0.5475, 0.3764], ["O", "18b", 0.1522, 0.0359, 0.1241], ["O", "18b", 0.1899, 0.0878, 0.809]]}}, "values": {"formation_energy_eV_per_atom": -2.651, "energy_above_hull_meV_per_atom": 0, "cohesive_energy_eV_per_atom": 5.55, "band_gap_eV": 3.45, "gap_is_direct": true, "least_direct_gap_eV": 3.45, "density_g_per_cm3": 3.73, "volume_Å3_per_atom": 19.38, "magnetic_order": "none", "dimensions_of_bonding": 3, "is_polar": true, "nearest_neighbours_Å": {"V–O": 1.63, "Ba–O": 2.81, "Cs–O": 3.04}, "neighbours": {"Cs1": "6 O (3 at 3.13 and 3 at 3.15 Å) [3 more O at 3.94 Å]", "Cs2": "11 O at 3.04 to 3.61 Å [1 more O at 3.78 Å]", "Ba": "9 O (3 at 2.81, 3 at 2.86 and 3 at 2.87 Å)", "V1 and V2": "4 O at 1.63 to 1.80 Å [VO₄ tetrahedron, uneven bonds, angles 105 to 112°]", "O1 and O2": "2 V at 1.79 to 1.80 Å (155 to 162° apart) and 2 Cs at 3.22 to 3.61 Å", "O3": "1 V at 1.63 Å and 3 Cs (1 at 3.13, 1 at 3.18 and 1 at 3.45 Å)", "O4 and O5": "1 V at 1.64 to 1.65 Å, 1 Ba at 2.86 to 2.87 Å and 2 Cs at 3.04 to 3.15 Å", "O6": "1 V at 1.65 Å, 1 Ba at 2.81 Å and 2 Cs at 3.06 and 3.52 Å"}, "shortest_distances_of_other_pairs_Å": {"V–V": 3.51, "Ba–V": 3.55, "Cs–V": 3.8}, "lowest_mixture_of_other_formulas": [{"formula": "CsVO3", "space_group": "Pbcm", "share_of_atoms": 0.431, "formation_energy_eV_per_atom": -2.556, "structure_is_from": "the Materials Project"}, {"formula": "Cs3V5O14", "space_group": "P31m", "share_of_atoms": 0.379, "formation_energy_eV_per_atom": -2.556, "structure_is_by_analogy": true}, {"formula": "Ba2V2O7", "space_group": "P-1", "share_of_atoms": 0.19, "formation_energy_eV_per_atom": -3.049, "structure_is_from": "the Materials Project"}], "energy_above_that_mixture_meV_per_atom": -2}, "notes_on_the_results": {"notes": ["Through its 9 O, Ba shares edges with 3 V, and corners with 3 V. Through its 4 O, V1 shares an edge with 1 Ba, and corners with 2 V (V–O–V 155 to 162°). Through its 4 O, V2 shares corners with 1 Ba and 2 V (V–O–V 155 to 162°). That count leaves out Cs.", "The relaxed crystal is itself among the listed phases, one from the Materials Project, and the Materials Project or the COD lists a sample in its space group.", "No moments survive from a start with parallel spins.", "The band gap is direct, at Γ. The valence bands are as high at the zone-boundary point k = (0.5, 0, 0.5), to within 0.01 eV. Here k is in the reciprocal axes of the conventional cell."]}, "run_times": {"relaxation_and_ground_state": ["The learned potential PET-OMat, first guess at the structure, which DFT may not use (58 atoms): 12 s on 4 vCPUs (AMD EPYC).", "r²SCAN single point, 2 runs (58 atoms): 34 s (50 k-points) and 37 s (3×3×3 k-mesh, spin-polarised) on 16 vCPUs (AMD EPYC).", "r²SCAN relaxation (58 atoms, 3×3×3 k-mesh, 6 steps): 42 s on 16 vCPUs (AMD EPYC).", "r²SCAN single point with band energies, 2 runs (58 atoms, 3×3×3 k-mesh): 46 s (bands at 25 k-points) and 46 s (bands at 19 k-points) on 16 vCPUs (AMD EPYC).", "Together these used 55 vCPU-minutes."]}}